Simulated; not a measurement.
{"formula": "AsTe", "space_group": "Fm-3m", "property": "electron–phonon coupling and superconductivity", "method": {"name": "Harmonic phonons and their coupling to the electrons by linear response in PBEsol, with spin–orbit coupling, and then the isotropic Eliashberg equations, with an assumed μ* of 0.13, the conventional value (arXiv:cond-mat/9604124), which we take at the phonons' root mean square energy", "program": "dft", "known_error": "In our tests on 11 heavy superconductors it gave 0.4 to 3.4 times the measured transition temperatures, and typically 0.8 times."}, "notes": ["The mesh of phonons stands for a supercell 12 Å wide. The electrons' smearing of 0.4 eV, with which the phonons were calculated, can hide a weak charge-density wave. For the sums over the Fermi surface, the phonons and their coupling were interpolated onto a much denser mesh.", "Our own script gets the gap at 0 K, which is Δ and not 2Δ, from the isotropic transition by Mitrović's fit, the coherence length from that gap, and the penetration depth from λ and the plasma energy, as means over directions for a crystal without defects.", "It's in PBEsol since the DFT code's linear response in r²SCAN doesn't take spin–orbit coupling.", "The remaining notes are on the crystal's structure and ground state.", "A real form can lie above another if it is made at high pressure or temperature. DFT can also misrank two forms, as r²SCAN puts rutile above anatase, and hcp Co above bcc."], "caution": "Some of these results are doubtful; see the notes after them.", "values": {"electron_phonon_coupling_lambda": 0.92, "lambda_by_the_element_that_moves": {"As": 0.53, "Te": 0.39}, "three_lowest_branches_share_of_lambda_percent": 46, "most_strongly_coupled_share_of_the_zone_that_gives_half_of_lambda_percent": 33, "superconducting_temperature_K": 6.7, "superconducting_temperature_at_other_mu_star_K": {"0.10": 8.2, "0.16": 5.3}, "superconducting_temperature_anisotropic_K": 6.8, "superconducting_temperature_by_mcmillans_formula_K": 6.7, "superconducting_temperature_by_allen_and_dynes_formula_K": 7.0, "superconducting_gap_meV": 1.1, "gap_spread_percent": 33, "london_penetration_depth_nm": 25, "coherence_length_nm": 150, "sommerfeld_coefficient_with_phonon_enhancement_mJ_per_K2_per_mol_of_formula_units": 4.5, "states_of_both_spins_at_fermi_level_per_eV_per_atom": 0.5, "plasma_energy_eV": 11.1, "root_mean_square_fermi_speed_1e6_m_per_s": 1.54, "coupling_weighted_logarithmic_mean_phonon_energy_meV": 11, "coupling_weighted_root_mean_square_phonon_energy_meV": 12, "lambda_times_mean_square_phonon_energy_meV2": 140, "phonon_energy_below_which_half_of_lambda_lies_meV": 12, "highest_phonon_energy_meV": 20}, "structure": {"cell": {"a": 5.875}, "sites": [["As", "4a", 0, 0, 0], ["Te", "4b", 0.5, 0.5, 0.5]], "relaxed_in": "r²SCAN+rVV10", "starting_structure": "a calculated one from the Materials Project"}, "ground_state": {"method": "r²SCAN+rVV10", "program": "dft", "energy_above_hull_meV_per_atom": 125, "magnetic_order": "none"}, "notes_on_the_results": {"notes": ["A separate calculation in r²SCAN, without spin–orbit coupling, found an imaginary harmonic phonon, of 4.0i meV. So the crystal may distort, or its softest phonons may depend much on the method or the meshes, and these values may be well off.", "The values aren't for the structure given, but for the one to which it relaxes again in PBEsol without dispersion forces or spin–orbit coupling, where its volume is 1.5% smaller.", "The anisotropic transition temperature is from equations that let the gap vary over the Fermi surface, and follow the density of states away from the Fermi level. At a quarter of that temperature, the middle 90% of the states at the Fermi level have gaps of 0.93 to 1.29 meV, a spread of 33% of their mean.", "With an eighth of the points on the mesh for the Fermi surface, λ comes out 1% lower, and the transition 0.1 K lower. The full mesh's density of states is within 3% of the converged one. The phonons' own mesh wasn't refined. The phonons were calculated directly at none of the wavevectors that would double the primitive cell, so an instability there could be missed.", "The remaining notes are on the crystal's structure and ground state.", "Another structure of this formula, one built by analogy with a form of SbTe, in space group P-3m1, whose strongest bonds, judged by their lengths, form layers, lies 88 meV per atom below the crystal."]}, "run_times": {"this_property": ["PBEsol single point (2 atoms, 6×6×6 k-mesh): 3 s on 4 vCPUs (AMD EPYC).", "PBEsol relaxation, 2 runs (2 atoms): 5 s (12×12×12 k-mesh, 5 steps) and 9 s (16×16×16 k-mesh, 4 steps) on 4 vCPUs (AMD EPYC).", "PBEsol+SOC DFPT electron–phonon coupling with its ground state, Boltzmann resistivity and Eliashberg equations (2 atoms, 9×9×9 k-mesh, 3×3×3 q-mesh, 24×24×24 fine k- and q-mesh): 6.7 min on 16 vCPUs (AMD EPYC).", "Together these used 1.8 vCPU-hours."]}}